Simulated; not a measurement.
{"formula": "Mo9NiSi6", "space_group": "I-42m", "property": "optical response and colour of a metal", "method": {"name": "r²SCAN", "program": "dft", "known_error": "In our tests on 21 metals, its reflectance near 633 nm missed the measured one by 4 percentage points in the median, but by 19 to 28 in copper, TiN and AuAl₂, and in an earlier test by 38 in VN."}, "notes": ["The spectrum is that of independent particles, without local fields or spin–orbit coupling. The free electrons' damping isn't calculated, but taken as 0.1 eV. The transitions between bands are smeared by 0.1 eV, and their lifetimes, which would smooth peaks and dips, are left out.", "A reflectance is a flat surface's at normal incidence, and the colour is that of its mirror reflection in daylight. They and ε are means over polarisations. The film is free-standing and has that mean ε, and the sunlight is AM1.5G. The sphere is far smaller than the wavelength, and a value for a range is a mean over photon energy.", "The lowest plasmon is taken as the first energy at which ε₁ rises through zero with an ε₂ under 2, or under 5 if that zero is sharp. The strongest peak of energy loss can lie far higher. Over 8 eV ε₁ often grazes zero, so the plasmon can be many eV wide, and another zero could have counted. Its energy hasn't been tested against measurement."], "values": {"unscreened_plasma_energy_of_free_electrons_eV": 2.2, "least_unscreened_plasma_energy_over_polarisations_eV": 1.99, "polarisation_of_plasmon_and_onset": "along c", "lowest_plasmon_eV": 22.74, "interband_onset_eV": null, "reflectance_percent": {"450 nm": 52, "550 nm": 58, "633 nm": 60, "650 nm": 61}, "permittivity_at_633_nm": {"ε1": -2.8, "ε2": 27}, "interband_ε2": {"0.5 eV": 78, "0.75 eV": 67, "1 eV": 62, "1.25 eV": 57, "1.5 eV": 44, "2 eV": 26, "3 eV": 17, "5 eV": 12}, "plasmonic_quality_−ε1/ε2_at_633_nm": 0.1, "colour_CIELAB": {"L*": 80, "a*": 2, "b*": 5, "C*": 5}, "sunlight_absorbed_by_an_opaque_piece_percent": 38, "daylight_through_a_10_nm_film_percent": 19, "width_of_hyperbolic_range_eV": 0.0, "absorption_of_a_small_sphere_in_water_um2_per_um3": {"400 to 700 nm": 12, "700 to 1350 nm": 3.1}, "mean_interband_ε2_from_800_to_2500_nm": 61}, "structure": {"cell": {"a": 9.54, "c": 4.898}, "sites": [["Mo", "2a", 0, 0, 0], ["Mo", "16j", 0.078, 0.2756, 0.2487], ["Ni", "2b", 0, 0, 0.5], ["Si", "4c", 0, 0.5, 0], ["Si", "8i", 0.1602, 0.1602, 0.7273]], "relaxed_in": "r²SCAN", "starting_structure": "a calculated one from the Materials Project"}, "ground_state": {"method": "r²SCAN", "program": "dft", "energy_above_hull_meV_per_atom": 41, "magnetic_order": "none"}, "notes_on_the_results": {"notes": ["The free electrons' plasma energy is 2.20 eV (2.0 across c and 2.6 along c). The plasmon is given for light polarised along c, where the crystal conducts best. That polarisation's ε₁ first rises through zero at 0.28 eV, but with an ε₂ of 94 that is too damped to count as a plasmon. The lowest zero that is sharp, or has little loss, is the plasmon at 22.74 eV.", "For light polarised along c, the ε₂ of the transitions between bands is already over 1 at 0.3 eV, the lowest energy that is looked at, so no onset is given. A clear window, in which it stays under 1 just above the plasmon, is looked for only where the plasmon lies under 5 eV.", "At 633 nm, depending on the polarisation, it reflects 59% across c and 62% along c, a contrast of 2 points by the unrounded values.", "The absorption of a small sphere of it in water has no strong, clear peak between 0.5 and 5 eV, but rises to 43 μm² per μm³ by 5 eV. The sphere's plasmon needs ε₁ near −3.5 and a small ε₂.", "From 4.21 eV to 6.22 eV, ε₁ is negative for one polarisation and positive for another, and that is the widest of several such stretches. But to count as hyperbolic it has to be larger in size than ε₂ in both, and no such range is 0.05 eV wide. Within that stretch it comes nearest at 5.42 eV, where ε is −2.2 + 11i across c and 2.0 + 9.7i along c."]}, "run_times": {"this_property": ["r²SCAN single point with independent-particle optics (16 atoms, 320 k-points, 119 empty bands, k·p interpolation between the k-points): 49 min on 4 vCPUs (Intel Xeon 6975P-C)."]}}